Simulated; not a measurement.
{"formula": "Ta3SIBr6", "space_group": "P3m1", "property": "effective masses", "method": {"name": "r²SCAN+rVV10 without spin–orbit coupling or phonons, as the bare bands' conductivity masses, averaged over each edge's carriers at 300 K", "program": "Our DFT code and BoltzTraP2 26.3.1"}, "notes": ["A carrier's mass is the harmonic mean over directions.", "The distance to the next band is the least at one k-point, among the states within 0.1 eV of the edge."], "caution": "Some of these results are doubtful; see the notes after them.", "values": {"electron_mass_mₑ": 3.1, "electron_masses_by_direction_mₑ": {"in the ab plane": 8.9, "along c": 1.3}, "electron_density_of_states_mass_mₑ": 6.4, "effective_density_of_conduction_states_at_300_K_per_cm3": 4e+20, "conduction_bottom_at": "M", "distance_to_the_next_conduction_band_eV": 0.94, "hole_mass_mₑ": 6.4, "hole_masses_by_direction_mₑ": {"in the ab plane": 6.0, "along c": 7.2}, "hole_density_of_states_mass_mₑ": 11, "effective_density_of_valence_states_at_300_K_per_cm3": 9.8e+20, "valence_top_at": "M", "distance_to_the_next_valence_band_eV": 0.0}, "structure": {"cell": {"a": 7.173, "c": 6.367}, "sites": [["Ta", "3d", 0.1323, 0.8677, 0], ["S", "1a", 0, 0, 0.2753], ["I", "1b", "1/3", "2/3", 0.7512], ["Br", "3d", 0.5016, 0.4984, 0.2201], ["Br", "3d", 0.8322, 0.1678, 0.7352]], "relaxed_in": "r²SCAN+rVV10", "starting_structure": "a calculated one, made by putting other elements into a structure from the Materials Project or the Crystallography Open Database and relaxing it with the learned potential PET-OMat"}, "ground_state": {"method": "r²SCAN+rVV10", "program": "our DFT code", "energy_above_hull_meV_per_atom": 3, "magnetic_order": "none"}, "repeats": [{"of": "a calculation of effective masses", "report": ["Carrier masses, on the structure that our DFT code relaxed, by BoltzTraP2 on VASP's bands in r²SCAN+rVV10 without spin–orbit coupling, whose gap is 1.00 eV. They are averaged over the carriers in all of a band edge's valleys at 300 K, with one relaxation time.", "Electrons, whose edge lies at M: 9.00 mₑ in the ab plane and 1.34 along c, with a harmonic mean of 3.10. Their density-of-states mass, with all bands and valleys, is 6.39 mₑ. At the edge's own wavevector, the next band lies 1.24 eV higher. Among the states within 0.1 eV of the edge, that vertical distance falls to about 0.94 eV.", "Holes, whose edge lies at M: 6.05 mₑ in the ab plane and 7.20 along c, with a harmonic mean of 6.39. Their density-of-states mass, with all bands and valleys, is 11.5 mₑ. At the edge's own wavevector, the next band lies 0.21 eV lower. Among the states within 0.1 eV of the edge, that vertical distance falls to zero.", "Each run chooses its own uniform k-mesh, which here has 180 points, so part of any difference from another run may be the mesh's."], "run_times": {"this_calculation": ["BoltzTraP2, band interpolation and Boltzmann transport (11 atoms, 3 bands, 380 irreducible k-points): 4 s on 4 vCPUs (AMD EPYC)."]}}], "notes_on_the_results": {"notes": ["The remaining notes are on the crystal's structure and ground state.", "At its size, the gap in r²SCAN+rVV10 is typically 20 to 40% too narrow, by our tests, and can be under half the real one."], "on_the_method": {"known_error": "We have no test on bands as narrow as its electrons' and holes', whose masses depend strongly on the functional, and whose real carriers often hop as small polarons."}}, "run_times": {"this_property": ["Our DFT code, r²SCAN+rVV10 single point with band energies, 2 runs (11 atoms, 48 k-points): 15 s (bands at 1 k-point) and 26 s (bands at 27 k-points) on 4 vCPUs (Intel Xeon).", "Our DFT code, r²SCAN+rVV10 single point with band energies, 4 runs (11 atoms, 48 k-points): from 14 s (bands at 320 k-points) to 33 s (bands at 161 k-points) on 16 vCPUs, summing to 91 s.", "BoltzTraP2, band interpolation and Boltzmann transport (11 atoms, 3 bands, 380 irreducible k-points): 4 s on 4 vCPUs (AMD EPYC).", "Together these used 27 vCPU-minutes."]}}